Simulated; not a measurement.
{"formula": "Mg3ZnO4", "space_group": "Cm", "property": "point defect", "of": {"defect": "interstitial Mg"}, "method": {"name": "r²SCAN supercell at one k-point, searched from several starting structures in PBEsol, corrected for its size, and set against HSE06's band edges", "program": "VASP 6.6.1, with our DFT code for the band edges and the permittivity, and pydefect 0.10.1 for the correction", "known_error": "This sort of defect wasn't checked systematically, but donors' levels deeper than 0.1 eV were 0.4 eV from measured ones on average, and anion vacancies' 0.6 eV; formation energies were 0.5 eV off for Schottky and Frenkel pairs, nearly all in halides, and a like calculation of neutral oxygen vacancies was 0.8 eV off."}, "notes": ["Charges from +2 to 0 were calculated, in a supercell of 72 atoms whose images lie 9.8 Å apart. There, at one mean-value k-point, away from Γ, VASP relaxed five defect structures with PBEsol, and then, with r²SCAN, the best at each charge that the defect held. A relaxation stops, often at its first step in the second functional, once it is predicted to gain under 4 meV more in the first or 8 meV in the second, and that gain is counted. One that runs out of steps may have up to 50 meV left. The size correction (after Kumagai and Oba) uses a static permittivity of 5.9 to 7.2 by axis.", "The remaining notes are on the crystal's structure and ground state.", "The gap in r²SCAN is typically 20 to 30% too narrow, by our tests."], "caution": "Some of these results are doubtful; see the notes after them.", "values": {"host_band_gap_eV": 4.32, "stable_charges": [2, 1], "further_charges_may_be_stable": true, "transition_levels": [{"charges": "+2/+1", "above_valence_band_eV": null, "below_conduction_band_eV": null}], "formation_energy_with_fermi_level_at_valence_band_top_eV": {"+2": -2.0, "+1": null}, "formation_energy_with_fermi_level_in_mid_gap_eV": 2.32, "growth_for_these_energies": {"favours_the_defect": "most", "chemical_potentials_from_elements_at_0_K_eV": {"Mg": -2.67}, "in_equilibrium_with": ["the phases into which the crystal would decompose, in its place", "elemental Zn", "solid MgO from the Materials Project"]}, "opposite_growth": {"chemical_potentials_from_elements_at_0_K_eV": {"Mg": -4.85}, "in_equilibrium_with": ["the phases into which the crystal would decompose, in its place", "O₂ gas at 1000 K and 1 bar", "solid ZnO from the Materials Project"], "adds_to_formation_energy_eV": 2.17}}, "structure": {"cell": {"a": 11.656, "b": 3.274, "c": 5.655, "beta": 119}, "sites": [["Mg", "2a", 0, 0, 0], ["Mg", "2a", 0.2488, 0, 0.915], ["Mg", "2a", 0.498, 0, 0.5028], ["Zn", "2a", 0.7461, 0, 0.4172], ["O", "2a", 0.0554, 0, 0.723], ["O", "2a", 0.3032, 0, 0.3046], ["O", "2a", 0.5503, 0, 0.2197], ["O", "2a", 0.8053, 0, 0.8086]], "relaxed_in": "r²SCAN", "starting_structure": "an ordered model of a disordered alloy, made by putting other elements into a structure from the Materials Project or the Crystallography Open Database and relaxing it with the learned potential PET-OMat"}, "ground_state": {"method": "r²SCAN", "program": "our DFT code", "energy_above_hull_meV_per_atom": 82, "magnetic_order": "none"}, "notes_on_the_results": {"notes": ["Aligned by the mean electrostatic potential, HSE06's valence-band top lies 0.88 eV below r²SCAN's, and its conduction-band bottom 0.25 eV above r²SCAN's, whose gap is 3.20 eV with the supercell's settings. Unless it is said below, a deep level stays put while those edges move, so its depth changes by that edge's shift.", "The level (+2/+1) isn't settled: at a charge of +1, no state was found that holds its electron, but with a calculated band mass of 0.33 free-electron masses that would be bound too tightly for a hydrogen-like model. It isn't known whether the defect can turn negative.", "At a charge of +2, it has 6 O at 2.02 to 2.22 Å, 1 Zn at 2.39 Å and 2 Mg at 2.42 Å.", "These energies put the crystal 82 meV per atom above its competing phases of other formulas, so it is taken as level with them, which narrows the chemical potentials' range or fixes them. From its element at 0 K, whatever else that would form, it costs 2.67 eV less.", "These further numbers aren't settled. With a calculated band mass of 0.33 free-electron masses, a hydrogen-like model would bind the electron at a charge of +1 by roughly 0.44 eV, though it doesn't hold for so tight an orbit.", "Whether a charge more negative than +1 is stable isn't known, since that turns on an energy that this method can't give.", "These numbers aren't settled, and are only for information. With the Fermi level at the valence-band top, the formation energy came out at 2.07 eV or less at a charge of +1 and 6.28 eV or less at 0. A bound isn't a run's energy, but that of the next charge with a weakly bound carrier added.", "O₂ is taken as no richer than at 1000 K and 1 bar, and all else is at 0 K. With the Fermi level less than 1.00 eV above the valence-band top its energy is below zero, so it would form until it had pushed the Fermi level back. No growth is in equilibrium with so unstable a crystal. Its own atoms' chemical potentials are on average 0.08 eV higher than those that are used, and one element's may be several times that, which would shift the formation energies, but not the levels.", "The size correction reaches 1.5 eV, so the energy at a charge of +2 is less sure. Only its likeliest places were calculated, so a lower one may have been missed. Only the nearest neighbours are listed, so longer bonds may be left out. HSE06 often makes so wide a gap too narrow, by a few tenths of an eV or, in the widest, by over 2 eV, so levels may lie further from one edge or both than is given, and one just inside the true gap may be missed. The edges' error also passes into the formation energies of charged states, and of those with a shallow or localised carrier.", "The remaining notes are on the crystal's structure and ground state.", "Another structure of this formula, one from the Materials Project in space group Pm-3m, lies 60 meV per atom below the crystal."]}, "run_times": {"this_property": ["Our DFT code, r²SCAN single point (8 atoms, 96 k-points): 5 s on 4 vCPUs (AMD EPYC).", "Our DFT code, HSE06 single point (8 atoms, 48 k-points): 14 s on 16 vCPUs (AMD EPYC).", "Our DFT code, r²SCAN single point with band energies (8 atoms, 225 k-points, bands at 4 k-points): 7 s on 4 vCPUs (AMD EPYC).", "Our DFT code, r²SCAN DFPT Γ-point phonons, permittivity and Born charges with their ground state (8 atoms, 96 k-points, further k-points of its own for the field's response): 18 s on 16 vCPUs (Intel Xeon).", "pydefect, finite-size charge corrections, 4 runs: 2 to 3 s each on 4 vCPUs (Intel Xeon), summing to 11 s.", "Its runs, timed or not, include those on the perfect crystal, and any on an element, but not those behind its hull of competing phases."]}}